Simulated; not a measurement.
{"material": "amorphous Ge₃₁S₄₀Te₂₉", "family": "infrared chalcogenide glasses", "design": {"base": "Te", "second": "S", "second_percent": 40, "third": "Ge", "third_percent": 31, "fourth": null, "fourth_percent": 0}, "nominal_atomic_percent": {"Ge": 31.0, "S": 40.0, "Te": 29.0}, "method": "One cell of this glass, which learned potentials quenched from the melt and DFT then relaxed. One cell's values scatter about the glass's. The melts were cooled under a load, which was chosen to bring six trial glasses near their measured densities. So fast a quench leaves more disorder than a real glass has, and the composition may really crystallise or unmix. VASP then calculated the cells in r²SCAN+rVV10 at one k-point, without spin. A cell counts as relaxed if no force is over 0.15 eV/Å. A learned potential proposes how the ions follow a strain or a field, and directions in which it slides are pinned. That can leave one cell's modulus a fifth too high. The moduli are Voigt's averages, an upper bound. Neighbours are counted within 0.4 Å of the sum of their covalent radii but not across four-membered rings, and their means are over the atoms. The mean bond length averages each kind of bond's median. The formation energy is from the elements' crystals and molecules, whose runs had their own cutoff and k-meshes, with no correction. The electrons' responses are plain r²SCAN's. The spectrum is of independent electrons on a finer mesh, with the empty bands raised by HSE06's shift. Tauc's line is fitted where α is 100,000 to 400,000 per cm. The index is at 1550 nm, from that spectrum alone. The index leaves out the defects' absorption, below the Tauc gap or under 0.25 eV in r²SCAN. A nearly gapless cell's index can be a fifth from the others'.", "check_against_measurements": {"summary": "Against measurements on chalcogenide films and glasses, this method's mean error, and its root-mean-square error in a change, were: density 3% low and 4% (32 cases, and 1 with no value); Young's modulus 14% low and 20% (32 cases); index 7% high and 11% (18 cases); dielectric constant κ 4% high and 24% (8 cases, and 2 with no value); Tauc gap 22% low and 29% (27 cases). Over amorphous materials of all sorts, they were 1% high and 2% for 50 bond lengths, and 1% high and 13% for 53 coordination numbers. Between like materials the Tauc gap did no better than predicting no change. There were too few cases to judge dielectric constant κ. No formation energy or thermal conductivity was compared.", "properties": {"density": {"bar": "met", "least_change_taken_as_resolved": "10%"}, "Young's modulus": {"bar": "missed, with an error in a change of 20%, against a bar of 13% and 44% for predicting no change", "least_change_taken_as_resolved": "22%"}, "refractive index": {"bar": "missed, with an error in a change of 11%, against a bar of 3.5% and 22% for predicting no change", "least_change_taken_as_resolved": "13%"}, "mean bond length": {"bar": "missed, with an error in a change of 2.7% among films, against a bar of 2% and 22% for predicting no change", "least_change_taken_as_resolved": "4%"}, "mean coordination number": {"bar": "missed, with an error in a change of 13% (15% among films), against a bar of 10% and 69% for predicting no change", "least_change_taken_as_resolved": "17%"}}, "failed": {"Tauc gap, between like materials": "an error in a change of 29%, against a bar of 9% and 24% for predicting no change"}}, "atoms_in_the_cell": {"Ge": 31, "S": 40, "Te": 29}, "density_g_per_cm3": 3.964, "youngs_modulus_gpa": 16.632, "mean_coordination": 2.62, "mean_bond_length_angstrom": 2.401, "formation_energy_ev_per_atom": -0.142, "static_dielectric_constant": 10.444, "refractive_index": 2.773, "tauc_gap_ev": 1.067, "bulk_modulus_gpa": 12.365, "shear_modulus_gpa": 6.518, "electronic_dielectric_constant": 7.219, "hse06_gap_between_levels_at_gamma_ev": 1.283, "failures": [], "structure_from_the_learned_potential": {"cubic_cell_side_angstrom": 14.452, "positions_angstrom": {"Ge": [[12.284, 3.045, 10.045], [6.582, 2.85, 12.679], [11.172, 3.503, 2.215], [6.362, 12.449, 6.316], [5.178, 4.717, 4.883], [3.392, 3.587, 13.619], [10.059, 10.006, 13.208], [4.362, 12.618, 12.411], [1.997, 7.586, 9.2], [3.592, 1.371, 10.795], [7.692, 3.223, 2.853], [7.242, 6.595, 2.615], [12.551, 11.737, 11.825], [0.731, 13.141, 5.837], [1.964, 6.518, 12.463], [9.307, 14.296, 6.792], [13.59, 6.336, 10.428], [1.443, 2.107, 5.149], [10.526, 7.622, 1.487], [9.136, 1.974, 8.088], [3.369, 0.014, 7.707], [9.643, 6.556, 8.348], [3.959, 0.301, 0.662], [6.588, 5.596, 9.779], [3.601, 13.578, 4.143], [12.933, 0.26, 11.961], [11.174, 9.314, 9.825], [2.304, 6.974, 4.818], [8.767, 13.567, 10.421], [11.846, 12.645, 4.92], [10.588, 10.946, 2.71]], "S": [[14.299, 7.417, 8.61], [12.877, 10.773, 9.87], [2.635, 5.791, 10.426], [5.61, 2.144, 10.533], [10.364, 10.972, 4.934], [11.417, 0.03, 6.11], [14.194, 4.211, 10.218], [3.375, 5.26, 3.737], [2.202, 2.289, 12.252], [5.118, 4.686, 12.899], [1.992, 13.842, 0.291], [9.175, 7.55, 3.24], [7.548, 4.811, 1.307], [3.945, 2.493, 1.067], [9.471, 10.181, 11.047], [5.862, 2.784, 3.984], [7.719, 7.494, 9.146], [3.524, 1.02, 5.534], [11.93, 9.232, 2.108], [14.44, 0.753, 6.19], [5.457, 14.239, 13.532], [11.026, 13.425, 11.965], [4.997, 13.889, 2.473], [13.592, 11.618, 5.914], [9.434, 8.006, 14.005], [2.425, 1.67, 8.848], [9.227, 12.71, 8.345], [3.141, 13.606, 10.829], [12.267, 10.273, 13.453], [8.98, 1.395, 10.198], [8.032, 1.306, 1.796], [2.028, 12.669, 7.594], [4.418, 11.9, 5.306], [6.669, 6.358, 4.78], [1.527, 12.996, 3.727], [1.869, 5.114, 14.204], [14.302, 7.204, 12.363], [13.142, 0.986, 9.884], [14.331, 12.99, 12.225], [8.481, 10.786, 1.94]], "Te": [[11.109, 6.879, 10.897], [6.129, 10.998, 11.391], [5.701, 7.969, 1.07], [4.876, 10.228, 8.976], [9.983, 1.892, 0.432], [4.782, 9.6, 3.072], [9.715, 3.77, 4.338], [2.718, 11.552, 14.158], [5.862, 14.15, 8.251], [8.282, 4.759, 11.743], [7.017, 10.097, 7.23], [10.953, 3.579, 12.264], [13.175, 2.135, 13.693], [3.485, 7.872, 7.076], [2.128, 8.983, 3.174], [0.926, 2.402, 2.618], [8.698, 11.954, 14.313], [11.323, 3.347, 7.665], [10.757, 8.885, 7.395], [14.41, 5.877, 5.017], [4.869, 3.972, 7.338], [7.671, 4.133, 7.519], [2.081, 9.744, 10.751], [12.224, 5.649, 1.195], [1.029, 4.134, 6.789], [12.822, 2.107, 3.637], [11.916, 13.134, 2.374], [7.862, 13.823, 4.717], [3.619, 8.558, 12.691]]}}, "structure_relaxed_by_dft": {"cubic_cell_side_angstrom": 14.471, "positions_angstrom": {"Ge": [[12.295, 3.137, 10.031], [6.562, 2.863, 12.622], [11.19, 3.479, 2.308], [6.432, 12.467, 6.3], [5.148, 4.713, 4.879], [3.347, 3.564, 13.612], [10.1, 10.069, 13.235], [4.388, 12.659, 12.384], [2.046, 7.574, 9.185], [3.585, 1.355, 10.77], [7.652, 3.222, 2.795], [7.214, 6.622, 2.599], [12.58, 11.804, 11.833], [0.773, 13.115, 5.809], [2.018, 6.523, 12.462], [9.334, 14.407, 6.779], [13.649, 6.392, 10.456], [1.508, 2.093, 5.157], [10.534, 7.635, 1.499], [9.16, 2.087, 8.036], [3.401, 14.449, 7.676], [9.621, 6.472, 8.648], [3.955, 0.299, 0.638], [6.478, 5.709, 9.866], [3.635, 13.562, 4.108], [12.967, 0.315, 11.966], [11.213, 9.291, 9.901], [2.25, 6.938, 4.877], [8.721, 13.671, 10.431], [11.845, 12.633, 4.998], [10.58, 10.942, 2.777]], "S": [[14.344, 7.483, 8.626], [12.868, 10.812, 9.875], [2.668, 5.773, 10.405], [5.583, 2.162, 10.463], [10.403, 10.923, 5.021], [11.503, 14.451, 6.25], [14.243, 4.26, 10.248], [3.32, 5.253, 3.758], [2.183, 2.22, 12.257], [5.063, 4.677, 12.888], [1.995, 13.83, 0.253], [9.175, 7.526, 3.253], [7.486, 4.84, 1.277], [3.91, 2.491, 1.058], [9.506, 10.245, 11.075], [5.834, 2.788, 3.968], [7.695, 7.556, 9.275], [3.579, 0.976, 5.509], [11.939, 9.239, 2.133], [0.07, 0.719, 6.21], [5.438, 14.337, 13.481], [11.061, 13.489, 12.008], [5.025, 13.892, 2.425], [13.637, 11.604, 5.918], [9.438, 8.072, 14.034], [2.397, 1.607, 8.824], [9.155, 12.818, 8.342], [3.161, 13.601, 10.778], [12.318, 10.302, 13.452], [8.931, 1.472, 10.145], [7.966, 1.328, 1.713], [2.1, 12.616, 7.539], [4.51, 11.89, 5.263], [6.624, 6.386, 4.757], [1.555, 12.968, 3.691], [1.809, 5.08, 14.171], [14.391, 7.294, 12.367], [13.153, 1.052, 9.885], [14.382, 13.052, 12.179], [8.502, 10.761, 1.931]], "Te": [[11.184, 6.898, 11.091], [6.15, 11.001, 11.446], [5.728, 8.046, 1.037], [4.924, 10.291, 8.978], [10.09, 1.82, 0.53], [4.653, 9.61, 3.009], [9.632, 3.767, 4.354], [2.766, 11.571, 14.124], [5.902, 14.151, 8.246], [8.21, 4.861, 11.78], [7.051, 10.101, 7.213], [10.857, 3.493, 12.233], [13.136, 2.229, 13.663], [3.559, 7.866, 7.046], [2.028, 8.866, 3.143], [0.898, 2.392, 2.638], [8.81, 12.025, 14.396], [11.439, 3.389, 7.587], [10.821, 8.667, 7.5], [14.39, 5.792, 5.114], [4.807, 3.917, 7.325], [7.596, 4.229, 7.602], [2.178, 9.715, 10.753], [12.212, 5.626, 1.203], [1.047, 4.06, 6.875], [12.846, 2.05, 3.722], [11.839, 13.181, 2.451], [7.905, 13.875, 4.691], [3.745, 8.509, 12.664]]}}, "run_times": ["melt and quench on a learned NEP in LAMMPS, and an anneal on PET-MAD-S 1.6, 6 runs (100 atoms): 1,117 to 1,717 s each on 4 vCPUs (AMD EPYC).", "r²SCAN+rVV10 relaxation in VASP, 6 runs (100 atoms): 668 to 3,524 s each on 16 vCPUs (AMD EPYC, Intel Xeon).", "r²SCAN response to a field in VASP, 4 runs (100 atoms): 1,478 to 2,640 s each on 16 vCPUs (AMD EPYC, Intel Xeon).", "r²SCAN+rVV10 force constants in VASP, 4 runs (100 atoms): 666 to 853 s each on 16 vCPUs (AMD EPYC, Intel Xeon).", "r²SCAN+rVV10 elastic constants in VASP, 6 runs (100 atoms): 1,147 to 1,597 s each on 16 vCPUs (AMD EPYC, Intel Xeon).", "HSE06 levels in VASP, 4 runs (100 atoms): 209 to 399 s each on 16 vCPUs (AMD EPYC).", "r²SCAN optical spectrum in VASP, 4 runs (100 atoms): 519 to 644 s each on 16 vCPUs (AMD EPYC, Intel Xeon)."]}